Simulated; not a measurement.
{"formula": "MgSn(BO3)2", "space_group": "R-3", "property": "point defect", "of": {"defect": "Si on B's site"}, "method": {"name": "r²SCAN supercell at one k-point, searched from several starting structures in PBEsol, corrected for its size, and set against HSE06's band edges", "program": "VASP 6.6.1, with our DFT code for the band edges and the permittivity, and pydefect 0.10.1 for the correction", "known_error": "Twenty donors' levels were 0.15 eV from measured ones on average, but the seven deeper than 0.1 eV were 0.4 off and the worst 1.4; formation energies were 0.5 eV off for Schottky and Frenkel pairs, nearly all in halides, and a like calculation of neutral oxygen vacancies was 0.8 eV off."}, "notes": ["Charges from +1 to −1 were calculated, in a supercell of 110 atoms whose images lie 10.3 Å apart. There, at one mean-value k-point, away from Γ, VASP relaxed twelve defect structures with PBEsol, and then, with r²SCAN, the best at each charge that the defect held. A relaxation stops, often at its first step in the second functional, once it is predicted to gain under 4 meV more in the first or 8 meV in the second, and that gain is counted. One that runs out of steps may have up to 50 meV left. The size correction (after Kumagai and Oba) uses a static permittivity of 7.4 to 8.4 by axis.", "The remaining notes are on the crystal's structure and ground state.", "The gap in r²SCAN is typically 20 to 30% too narrow, by our tests."], "caution": "Some of these results are doubtful; see the notes after them.", "structure": {"cell": {"a": 4.715, "c": 14.937}, "sites": [["Mg", "3a", 0, 0, 0], ["Sn", "3b", 0, 0, 0.5], ["B", "6c", 0, 0, 0.248], ["O", "18f", 0.0024, 0.2932, 0.2485]], "relaxed_in": "r²SCAN", "starting_structure": "a calculated one from the Materials Project"}, "values": {"host_band_gap_eV": 5.84, "stable_charges": [1, 0, -1], "transition_levels": [{"charges": "+1/0", "above_valence_band_eV": 4.46, "below_conduction_band_eV": 1.38}, {"charges": "0/-1", "above_valence_band_eV": 5.65, "below_conduction_band_eV": 0.19}], "formation_energy_with_fermi_level_at_valence_band_top_eV": {"+1": -1.29, "0": 3.17, "-1": 8.82}, "formation_energy_with_fermi_level_in_mid_gap_eV": 1.63, "growth_for_these_energies": {"favours_the_defect": "most", "chemical_potentials_from_elements_at_0_K_eV": {"Si": -3.46, "B": -2.43}, "in_equilibrium_with": ["elemental Sn", "solid SnO₂ from the Materials Project", "solid SiO₂ from the Materials Project", "solid MgSiO₃ from the Materials Project"]}, "unpaired_electrons": {"+1": 0, "0": 1, "-1": 0}, "capture_of_a_carrier": {"charge_before": 0, "captures": "hole", "zero_phonon_line_eV": 4.46, "relaxation_energy_eV": 1.74, "mean_phonon_energy_meV": null, "huang_rhys_factor": null, "classical_barrier_to_nonradiative_capture_eV": null, "emission_peak_if_radiative_eV": 2.73, "emission_width_at_300_K_eV": 0.86}}, "ground_state": {"method": "r²SCAN", "program": "our DFT code", "energy_above_hull_meV_per_atom": 0, "magnetic_order": "none"}, "notes_on_the_results": {"notes": ["Aligned by the mean electrostatic potential, HSE06's valence-band top lies 0.89 eV below r²SCAN's, and its conduction-band bottom 0.25 eV above r²SCAN's, whose gap is 4.70 eV with the supercell's settings. These values leave out spin–orbit coupling, which hardly changes the ground state's gap. Unless it is said below, a deep level stays put while those edges move, so its depth changes by that edge's shift.", "At a charge of +1, it has 3 O at 1.65 Å, where B had 3 O at 1.38 Å, and lies 0.8 Å off the site. At a charge of 0, with one unpaired electron and 46% of the atoms' spin on one Sn, it has 6 O at 1.69 to 1.99 Å, where B had 3 O at 1.38 Å, and lies 0.9 Å off the site. At a charge of −1, it has 4 O at 1.65 to 1.87 Å, where B had 3 O at 1.38 Å, and lies 0.8 Å off the site.", "At a charge of 0 the defect can capture a hole from the valence-band top, which frees 4.46 eV. The atoms then rearrange, by 11.8 amu^½ Å in mass-weighted distance, and give 1.74 eV to phonons, so the emission peaks at 2.73 eV. Of that relaxation, 0.23 eV is the correction for the cell's size, mostly for the ions' polarisation beyond it. The motion and its forces are only those within the cell. An atom moves by 1.5 Å or more, so that distance is too long if a like site lies nearer. By the forces that set off that motion, the phonons' mean energy is 66 meV, and so the Huang–Rhys factor is 26. That makes the band 0.80 eV wide at half its height in the cold, and 0.86 eV at 300 K. The two states' parabolas cross 1.1 eV up, which is the classical barrier to capture without light. Any error in HSE06's gap passes into these energies. One pair of parabolas doesn't describe so long a move, so the phonons' energy, the Huang–Rhys factor and the barrier can't be trusted. The hole is taken from its band's edge, though by this method it first traps itself in this crystal, by 0.70 eV, which would lower the zero-phonon line by as much. In our tests in GaN, this method's emission peaks were 0.15 to 0.9 eV too low.", "O₂ is taken as no richer than at 1000 K and 1 bar, and all else is at 0 K. With the Fermi level less than 1.29 eV above the valence-band top its energy is below zero, so it would form until it had pushed the Fermi level back. The supercell's shape and volume were held, and the strain around this Si reaches its images, so the formation energies may be too high or too low.", "The level (0/−1) lies inside r²SCAN's own conduction band, and would leave the gap if it moved with that edge to HSE06's. By this method, the last electron at a charge of −1 is bound hardly more deeply, if at all, than one that traps itself in the perfect crystal, which gains 0.64 eV with its self-interaction avoided. So it may belong or pass to the host, and that charge may not be stable. Only the nearest neighbours are listed, so longer bonds may be left out. HSE06 often makes so wide a gap too narrow, by a few tenths of an eV or, in the widest, by over 2 eV, so levels may lie further from one edge or both than is given, and one just inside the true gap may be missed. The edges' error also passes into the formation energies of charged states, and of those with a shallow or localised carrier."]}, "run_times": {"this_property": ["Our DFT code, r²SCAN single point (10 atoms, 100 k-points): 6 s on 4 vCPUs (AMD EPYC).", "Our DFT code, HSE06 single point with band energies (10 atoms, 4×4×4 k-mesh, bands at 1 k-point): 15 s on 16 vCPUs (AMD EPYC).", "Our DFT code, r²SCAN single point with band energies (10 atoms, 200 k-points, bands at 4 k-points): 8 s on 4 vCPUs (AMD EPYC).", "Our DFT code, r²SCAN DFPT Γ-point phonons, permittivity and Born charges with their ground state (10 atoms, 100 k-points, further k-points of its own for the field's response): 16 s on 16 vCPUs (AMD EPYC).", "pydefect, finite-size charge corrections, 12 runs: 2 to 3 s each on 4 vCPUs, summing to 27 s.", "Its runs, timed or not, include those on the perfect crystal, and any on an element, but not those behind its hull of competing phases."]}}